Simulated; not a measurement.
{"formula": "Hg2ReF6", "space_group": "P-31m", "property": "a calculation that gave no result", "of": {"calculation": "magnetocrystalline anisotropy", "settings": {"functional": "r2SCAN", "self-consistent": false}}, "method": {"name": "magnetocrystalline anisotropy, for the crystal as relaxed in r²SCAN+rVV10", "program": "dft"}, "notes": ["The remaining notes are on the crystal's structure and ground state.", "Without a U, r²SCAN+rVV10 can turn an insulating oxide or halide with moments into a metal.", "The magnetic orders were compared without spin–orbit coupling, which is strong on Re, and can change which is lowest.", "r²SCAN+rVV10 can give a metal moments that are too large, or that the real one lacks, and can choose the wrong order."], "caution": "The crystal's structure or ground state is in some doubt; see the notes after the results.", "structure": {"cell": {"a": 4.874, "c": 7.149}, "sites": [["Hg", "2c", "1/3", "2/3", 0], ["Re", "1b", 0, 0, 0.5], ["F", "6k", 0.3088, 0, 0.3431]], "relaxed_in": "r²SCAN+rVV10", "starting_structure": "a calculated one from the Alexandria database"}, "ground_state": {"method": "r²SCAN+rVV10", "program": "dft", "energy_above_hull_meV_per_atom": 20, "magnetic_order": "antiferromagnetic", "kind_of_order_is_decided_in_this_method": false}, "notes_on_the_results": {"notes": ["The anisotropy is not settled, since the spins' response to spin–orbit coupling could not be solved.", "The remaining notes are on the crystal's structure and ground state.", "The crystal lies 20 meV per atom above another structure of this formula, one from our own calculations in space group C2/m.", "The magnetic order is undecided, since the lowest states are too close to rank with confidence.", "In its magnetic order, a distortion strains the crystal by up to 0.8% and shifts atoms by up to 0.08 Å, which is averaged out in the structure that is given."]}, "run_times": {"this_calculation": ["r²SCAN single point with force-theorem magnetic anisotropy, stopped by an error (18 atoms, 135 k-points, spin-polarised): 85 s on 16 vCPUs (Intel Xeon)."]}}